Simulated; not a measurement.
{"formula": "WSb2O6", "space_group": "P2_1", "property": "elastic stiffness", "method": {"name": "r²SCAN, from the stresses under strains of about 1% with the atoms relaxed, at 0 K", "program": "dft", "known_error": "In our tests of r²SCAN on semiconductors and insulators without moments, the bulk modulus was typically 6% from the measured one (167 crystals), and the shear modulus 4%, mostly too high (57)."}, "notes": ["The constants are the independent ones, in Voigt's notation, with x along a and y in the plane of a and b.", "The first three moduli are a polycrystal's, as Hill's means of Reuss's and Voigt's bounds, and they give the sound speeds and the Debye temperature. The hydrostatic bulk modulus is a single crystal's, in the limit of zero pressure. The minimum conductivity is Cahill's estimate of what vibrations alone would carry in the same solid fully disordered, at high temperature, and isn't the crystal's.", "An elastically stable crystal can still have unstable vibrations.", "The values leave out spin–orbit coupling.", "The remaining notes are on the crystal's structure and ground state.", "The gap in r²SCAN is typically 20 to 30% too narrow, by our tests."], "values": {"bulk_modulus_GPa": 54.6, "shear_modulus_GPa": 36.2, "young_modulus_GPa": 89.0, "poisson_ratio": 0.23, "elastically_stable": true, "elastic_constants_GPa": {"C11": 141, "C12": 21.3, "C13": 14.2, "C22": 82.9, "C23": 38.7, "C33": 126, "C44": 32.3, "C55": 34.0, "C66": 31.3, "C15": -1.5, "C25": 6.6, "C35": -5.8, "C46": 0.9}, "density_g_per_cm3": 6.77, "hydrostatic_bulk_modulus_GPa": 53.9, "bulk_modulus_bounds_GPa": [53.9, 55.4], "shear_modulus_bounds_GPa": [34.5, 37.9], "universal_anisotropy_index": 0.51, "bulk_over_shear_modulus": 1.51, "young_moduli_along_x_y_z_GPa": [135, 66.8, 105], "linear_compressibilities_along_x_y_z_per_TPa": [5.32, 8.56, 4.68], "longitudinal_sound_speed_km_per_s": 3.9, "transverse_sound_speed_km_per_s": 2.31, "mean_sound_speed_km_per_s": 2.56, "debye_temperature_K": 314, "minimum_lattice_thermal_conductivity_W_per_m_K": 0.81}, "measured": ["Measured on (SbO)2WO4 (tungstibite, P21212): density 6.9 g/cm³ (single crystal)."], "structure": {"cell": {"a": 5.578, "b": 4.989, "c": 9.289, "beta": 96.79}, "sites": [["W", "2a", 0.2432, 0, 0.4904], ["Sb", "2a", 0.1155, 0.5091, 0.1679], ["Sb", "2a", 0.3862, 0.4025, 0.8311], ["O", "2a", 0.0331, 0.6838, 0.5588], ["O", "2a", 0.1108, 0.2736, 0.9338], ["O", "2a", 0.2337, 0.8064, 0.3153], ["O", "2a", 0.2699, 0.096, 0.6877], ["O", "2a", 0.3861, 0.6452, 0.0618], ["O", "2a", 0.463, 0.2372, 0.443]], "relaxed_in": "r²SCAN", "starting_structure": "a calculated one from the Materials Project"}, "ground_state": {"method": "r²SCAN", "program": "dft", "energy_above_hull_meV_per_atom": 0, "magnetic_order": "none"}, "run_times": {"this_property": ["r²SCAN relaxation in a fixed cell for the elastic constants, 9 runs (18 atoms, 90 k-points): from 11 s (2 steps) to 70 s (8 steps) on 16 vCPUs (AMD EPYC), summing to 5.9 min."]}}